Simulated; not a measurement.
{"formula": "La3Pt5", "space_group": "C2/m", "property": "relaxed structure and formation energy", "method": {"name": "r²SCAN", "program": "our DFT code", "known_error": "On alloys and other crystals with few anions or none in our tests, it missed measured formation enthalpies by 0.05 eV per atom and volumes by 1.5% on average. Its competing phases and elements may have used any of our builds. Put on one zero, their energies agreed within 0.13 meV per atom in nine of ten, but about one magnetic run in fifty ended in another state."}, "notes": ["A learned potential took the relaxation's first steps, and DFT finished it. No distortion of lower symmetry was looked for, except any that an order of spins or orbitals brings, so the crystal may be unstable against one.", "The values with spin–orbit coupling rest on a further run, with no atom moved. All the others leave it out. In our tests on six compounds, our DFT code and VASP differed by 0.01 eV per atom on average in the coupling's effect on the formation energy.", "The hull is built from a list of measured and predicted phases of these elements, in the same method. Most of those were relaxed by a learned potential and then loosely by DFT, which in a few left the potential's cell as it was.", "In our tests the cohesive energies of 22 transition metals missed by 0.4 eV per atom on average, and a compound carries its elements' errors in proportion.", "The states at the Fermi level are averaged over about 0.1 eV.", "A label such as La1 counts that element's sites, in the structure's order.", "The formation energy is relative to double hcp La and fcc Pt.", "Our list of phases has no other structure of this formula, so none was compared."], "structure": {"cell": {"a": 7.086, "b": 15.491, "c": 7.013, "beta": 109.12}, "sites": [["La", "4g", 0, 0.1601, 0], ["La", "4h", 0, 0.2721, 0.5], ["La", "4i", 0.4229, 0, 0.2252], ["Pt", "4i", 0.1309, 0, 0.805], ["Pt", "8j", 0.1462, 0.3421, 0.1733], ["Pt", "8j", 0.1818, 0.0926, 0.4521]], "relaxed_in": "r²SCAN", "before_relaxation": {"source": "a calculated one from the Alexandria database", "space_group": "C2/m", "cell": {"a": 7.095, "b": 15.544, "c": 7.037, "beta": 108.85}, "sites": [["La", "4g", 0, 0.1604, 0], ["La", "4h", 0, 0.2721, 0.5], ["La", "4i", 0.4236, 0, 0.225], ["Pt", "4i", 0.1286, 0, 0.8062], ["Pt", "8j", 0.1488, 0.3415, 0.1717], ["Pt", "8j", 0.1836, 0.0932, 0.4525]]}}, "values": {"formation_energy_eV_per_atom": -1.101, "energy_above_hull_meV_per_atom": 94, "cohesive_energy_eV_per_atom": 6.13, "band_gap_eV": 0.0, "states_at_fermi_level_per_eV_per_atom": 0.4, "unenhanced_sommerfeld_coefficient_mJ_per_K2_per_mol_of_atoms": 0.93, "density_g_per_cm3": 12.71, "volume_Å3_per_atom": 22.73, "magnetic_order": "none", "formation_energy_with_spin_orbit_eV_per_atom": -1.054, "band_gap_with_spin_orbit_eV": 0.0, "states_at_fermi_level_with_spin_orbit_per_eV_per_atom": 0.41, "dimensions_of_bonding": 3, "is_polar": false, "nearest_neighbours_Å": {"Pt–Pt": 2.63, "La–Pt": 3.0}, "neighbours": {"La1": "8 Pt (2 at 3.11, 4 at 3.12 and 2 at 3.18 Å) and 4 La (2 at 3.81 and 2 at 3.91 Å)", "La2": "8 Pt at 3.01 to 3.30 Å and 6 La (2 at 3.61, 2 at 3.91 and 2 at 3.97 Å)", "La3": "10 Pt at 3.00 to 3.62 Å and 6 La at 3.65 to 3.97 Å [1 more Pt at 3.86 Å]", "Pt1": "6 Pt (2 at 2.76, 2 at 2.89 and 2 at 2.98 Å) and 4 La (1 at 3.00, 2 at 3.12 and 1 at 3.24 Å)", "Pt2": "3 Pt (1 at 2.63, 1 at 2.70 and 1 at 2.89 Å) and 5 La at 3.00 to 3.30 Å", "Pt3": "5 Pt at 2.70 to 2.98 Å and 5 La at 3.02 to 3.30 Å"}, "lowest_mixture_of_other_formulas": [{"formula": "La3Pt4", "space_group": "R-3", "share_of_atoms": 0.569, "formation_energy_eV_per_atom": -1.23, "structure_is_from": "the Materials Project"}, {"formula": "La7Pt16", "space_group": "I-42m", "share_of_atoms": 0.431, "formation_energy_eV_per_atom": -1.148, "structure_is_by_analogy": true}], "energy_above_that_mixture_meV_per_atom": 94}, "notes_on_the_results": {"notes": ["No lower state came from starting with parallel spins."]}, "run_times": {"relaxation_and_ground_state": ["The learned potential PET-MAD, first guess at the structure, which DFT may not use (16 atoms): 11 s on 4 vCPUs (Intel Xeon).", "Our DFT code, r²SCAN single point (16 atoms, 32 k-points, spin-polarised): 49 s on 4 vCPUs (Intel Xeon).", "Our DFT code, r²SCAN single point, 4 runs (16 atoms): from 4 s (108 k-points, light settings) to 34 s (108 k-points, spin-polarised, light settings) on 16 vCPUs, summing to 68 s.", "Our DFT code, r²SCAN relaxation (16 atoms, 120 k-points, 6 steps): 13 s on 16 vCPUs (AMD EPYC).", "Our DFT code, r²SCAN single point with band energies (16 atoms, 135 k-points, bands at 211 k-points): 63 s on 16 vCPUs (Intel Xeon).", "Our DFT code, r²SCAN single point with density of states (16 atoms, 60 k-points, 480-point k-mesh for the density of states): 32 s on 16 vCPUs (Intel Xeon).", "Our DFT code, r²SCAN+SOC single point with density of states (16 atoms, 60 k-points, 480-point k-mesh for the density of states): 1.9 min on 16 vCPUs (Intel Xeon).", "Together these used 81 vCPU-minutes."]}}